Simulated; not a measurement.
{"formula": "Sc4CoRh2In", "space_group": "R-3m", "property": "magnetic ground state among collinear orders", "method": {"name": "r²SCAN", "program": "dft", "known_error": "On metals of V to Ni other than oxides and halides in our tests, it told rightly whether a magnet has a net moment or is an antiferromagnet in 82 of 96, made strong magnets' net moments 14% too large on average, and gave moments to 13 of 22 that have no magnetic order. Its competing phases and elements may have used any of our builds. Put on one zero, their energies agreed within 0.13 meV per atom in nine of ten, but about one magnetic run in fifty ended in another state."}, "notes": ["The moments are spins alone, and a site's is that within a sphere whose radius is about 0.4 of its atom's shortest bond.", "A label such as Sc1 counts that element's sites, in the structure's order.", "r²SCAN puts the magnetic metals Cr, Fe and Co too low in energy beside many of their compounds, so one that has been made can seem unstable, most of all where that element is among its competing phases.", "Plain r²SCAN's moments in the antiferromagnetic metals that we tested were about right where the measured ones are large, but 1 to 2 μB too high where those are about 2 μB or less. Plain r²SCAN also gives moments, small or large, to many metals that have no magnetic order."], "caution": "Some of these results are doubtful; see the notes after them.", "values": {"magnetic_order": "antiferromagnetic", "kind_of_order_is_decided_in_this_method": true, "net_moment_μB_per_formula_unit": 0.0, "site_moments_μB": {"Sc1": [0.07, -0.07], "Sc2": [0.12, -0.12], "Co": [1.51, -1.51], "Rh": [0.32, -0.32]}, "list_of_orders": [{"order": "the ground state's order (spins opposed in none of the Co–Co pairs at 4.64 Å and all at 8.10 Å)", "energy_meV_per_magnetic_atom": -70}, {"order": "spins opposed in 2/3 of the Co–Co pairs at 4.64 Å and 1/3 at 8.10 Å", "energy_meV_per_magnetic_atom": -32}, {"order": "spins opposed in 2/3 of the Co–Co pairs at 4.64 Å and 2/3 at 8.10 Å", "energy_meV_per_magnetic_atom": -5.3}, {"order": "parallel spins", "energy_meV_per_magnetic_atom": 0}]}, "structure": {"cell": {"a": 4.639, "c": 22.922}, "sites": [["Sc", "6c", 0, 0, 0.1163], ["Sc", "6c", 0, 0, 0.3689], ["Co", "3a", 0, 0, 0], ["Rh", "6c", 0, 0, 0.2499], ["In", "3b", 0, 0, 0.5]], "relaxed_in": "r²SCAN", "starting_structure": "a calculated one from the Alexandria database"}, "ground_state": {"method": "r²SCAN", "program": "dft", "energy_above_hull_meV_per_atom": 87}, "notes_on_the_results": {"notes": ["By their coarse meshes of k-points, the list's energies can be several meV off.", "Spins are parallel out to 8.04 Å, and opposed in all of the Co–Co pairs at 8.10 Å and in none at 9.28 Å. The spins form alternating (001) layers, 7.6 Å apart.", "This is the lowest state found from five collinear starts. The list's distances and energies, per Co, are from rougher runs with fewer k-points, on the structure relaxed from parallel spins. With the full k-points, and relaxed only where that promised a gain, this state lies 63 meV per Co below parallel spins. Relaxing this order promised next to no gain, so its structure is the one to which the parallel start relaxed. The list leaves out the state without moments, which lies at +221."]}}